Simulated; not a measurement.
{"formula": "Zn2(AsO4)(OH)", "space_group": "Pnnm", "property": "effective masses", "method": {"name": "r²SCAN without spin–orbit coupling or phonons, as the bare bands' conductivity masses, averaged over each edge's carriers at 300 K", "program": "The DFT code and BoltzTraP2 26.3.1", "known_error": "In our tests against HSE06 with spin–orbit coupling, r²SCAN's mean masses were 8% off for the electrons of 12 semiconductors and 13% off for the holes of nine, which were mostly too light."}, "notes": ["A carrier's mass is the harmonic mean over directions.", "The distance to the next band is the least at one k-point, among the states within 0.1 eV of the edge.", "Coordinates of k are in the reciprocal axes of the conventional cell.", "The remaining notes are on the crystal's structure and ground state.", "The gap in r²SCAN is typically 20 to 30% too narrow, by our tests."], "structure": {"cell": {"a": 8.304, "b": 8.513, "c": 6.056}, "sites": [["Zn", "4e", 0, 0, 0.248], ["Zn", "4g", 0.1356, 0.3654, 0], ["H", "4g", 0.2147, 0.0853, 0], ["As", "4g", 0.2494, 0.7453, 0], ["O", "4g", 0.1047, 0.6059, 0], ["O", "4g", 0.1072, 0.1288, 0], ["O", "4g", 0.4268, 0.6462, 0], ["O", "8h", 0.229, 0.8636, 0.2236]], "relaxed_in": "r²SCAN", "starting_structure": "a measured one from the Crystallography Open Database"}, "values": {"electron_mass_mₑ": 0.37, "electron_masses_by_direction_mₑ": {"along c": 0.35, "along b": 0.37, "along a": 0.4}, "electron_density_of_states_mass_mₑ": 0.37, "effective_density_of_conduction_states_at_300_K_per_cm3": 5.6e+18, "conduction_bottom_at": "Γ", "distance_to_the_next_conduction_band_eV": 2.16, "hole_mass_mₑ": 2.4, "hole_masses_by_direction_mₑ": {"along b": 1.4, "along c": 2.9, "along a": 6.2}, "hole_density_of_states_mass_mₑ": 4.9, "effective_density_of_valence_states_at_300_K_per_cm3": 2.7e+20, "valence_top_at": "zone-boundary point k = (0, 0.5, 0.5)", "distance_to_the_next_valence_band_eV": 0.0}, "ground_state": {"method": "r²SCAN", "program": "dft", "energy_above_hull_meV_per_atom": 0, "magnetic_order": "none"}, "notes_on_the_results": {"notes": ["Two bands meet at the valence top, to within 5 meV."]}, "run_times": {"this_property": ["r²SCAN single point with band energies, 6 runs (36 atoms, 24 k-points): from 26 s (bands at 35 k-points) to 47 s (bands at 320 k-points) on 16 vCPUs, summing to 3.6 min.", "r²SCAN single point with band energies (36 atoms, 24 k-points, bands at 1 k-point): 15 s on 4 vCPUs (AMD EPYC).", "BoltzTraP2, band interpolation and Boltzmann transport (36 atoms, 5 bands, 591 irreducible k-points): 11 s on 4 vCPUs (AMD EPYC).", "Together these used 59 vCPU-minutes."]}}